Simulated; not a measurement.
{"material": "A free film of α-PbO₂-type (Pbcn) SnO2 with (110) faces, 4 layers of cations thick, at its crystal's own lattice, with 2 × (HF taken up) on each face of the cell", "series": ["A free film of α-PbO₂-type (Pbcn) SnO2 with (110) faces, 4 layers of cations thick, at its crystal's own lattice, with both faces ended alike. What changes is the ending.", "A free film of a compound in the phase α-PbO₂-type (Pbcn) with (110) faces, 4 layers of cations thick, at its crystal's own lattice, with 2 × (HF taken up) on each face of the cell. What changes is the compound."], "method": "Plane-wave PAW DFT in VASP 6.6.1, with static nuclei and a 600 eV cutoff, on a neutral periodic film of Sn16O32F4H4 with 14 Å of vacuum and a dipole correction. It was cut from the crystal's r²SCAN+rVV10 structure (indexed on a cell of 4.724, 5.730 and 5.230 Å at 90.0°, 90.0° and 90.0°), with a face of 5.230 × 7.427 Å at 90.0°. Energies are on a 2×2 k-mesh that is shifted off Γ. Levels are on a 4×2 one with Γ, which can miss a band's edge, and so are HSE06's energies, as differences from r²SCAN+rVV10's. One-shot HSE06 is HSE06's energy and levels on r²SCAN+rVV10's orbitals, without self-consistency. There is no vibrational energy, substrate or electrode. The learned potential PET-MAD, with an electrostatic term of ours, relaxed 660 arrangements of a face on 2 cuts of the crystal, with the inside held, and then 59 whole films. It also relaxed 2 starts made from the forms that like films take at another thickness or strain, in a smaller cell or in a like compound. With steps from PET-MAD, r²SCAN+rVV10 relaxed 3 structures, and this is the lowest that keeps the phase. The others ended +0.14 and +0.18 eV from it. No larger cell was searched, and no other phase unless this film or a like one fell into it. Every atom was free, with no symmetry. The other functionals' values are single points on that structure and on its crystal's. By our own marks, a film keeps its phase if at most a twentieth of its middle layers' bonds break, as few are new, and as vectors they lie within 0.35 Å of the crystal's on average. A bond that moves by over 1.2 Å counts as broken.", "known_errors": ["We have no measured energy for this sort of ending.", "The crystals' ionisation energies in HSE06, one-shot or self-consistent, against 9 from photoemission on oxides and GaN: 7% off on average (our mark is 10%), and 3 are too large in size; the changes between them are 71% off (mark 50%), and 24 of 27 go the right way. This missed our marks.", "A search with twice the effort, from another seed, found a lower form, by over 0.02 J/m², in 3 of 34 films with an ending or moved ions that keep their phase. The largest gain was 0.09 J/m², or 8% of their mean surface energy.", "The records give the forms so found, but a film with no such start may have missed as much.", "With hydrogen on the faces, the levels depend on which of several nearly tied arrangements is lowest. In 33 of our first 94 watered films with several forms, those within 0.1 eV of each other differed by over 0.5 eV in the vacuum's step, and by up to 1.9 eV, or 30% of an ionisation energy.", "In PBEsol, Quantum ESPRESSO's energies for each area differ from VASP's by 1.1% on average, in 82 of our bare films.", "On average over the 16 of our bare SnO2 films that had both, one-shot HSE06 differs from self-consistent HSE06 by 1.1% in the energy for each area, +0.05 eV (+0.6%) in the ionisation energy and +0.01 eV (+0.5%) in the gap."], "thickness_at_the_crystal's_density_nm": 1.46, "r²SCAN+rVV10_phase": "Of the 60 bonds that its middle has as cut, it has broken 0, and it has made 0 new. As vectors they lie 0.01 Å from the crystal's. The coordination there is 6.0. So it keeps its phase.", "energies": {"about": "The film's energy over that of its crystal and the gases, for the area of its two faces, so it's their mean. The cell takes up 4 HF, as free molecules at 0 K.", "surface_energy_J_per_m2": {"r²SCAN+rVV10": -0.309, "r²SCAN": -0.433, "PBEsol": -0.434, "LDA": -0.516, "one-shot HSE06": -0.408}, "the_compound's_usual_phase": "rutile (P4₂/mnm)", "the_film's_energy_over_that_phase's_crystal_and_the_gases_meV_per_cation": {"r²SCAN+rVV10": -52.4, "r²SCAN": -80.7, "PBEsol": -89.0, "LDA": -119.5, "one-shot HSE06": -64.1}, "its_own_crystal's_part_of_that_meV_per_cation": {"r²SCAN+rVV10": 41.3, "r²SCAN": 50.4, "PBEsol": 42.4, "LDA": 36.8, "one-shot HSE06": 59.5}, "coverage": "5.15 × (HF taken up) per nm²", "energy_of_the_change_from_the_bare_film_eV": {"for": "each (HF taken up)", "r²SCAN+rVV10": -2.453, "r²SCAN": -2.35, "PBEsol": -2.161, "LDA": -2.478, "one-shot HSE06": -2.193, "methods_agree_on_the_sign": "yes"}}, "r²SCAN+rVV10_stress": {"about": "The film's stress beyond its crystal's, as the mean of its two faces. It's positive where a face would shrink, and x is along the cell's first axis.", "surface_stress_N_per_m": {"xx": -0.74, "yy": 0.32, "xy": 0.0}}, "levels_eV": {"the_top's_vacuum_over_the_bottom's": {"r²SCAN+rVV10": 0.0, "r²SCAN": 0.0, "PBEsol": 0.0, "LDA": 0.0}, "about_the_edges": "Against the vacuum beside each face. The film's own edges are its last filled and first empty levels, wherever in the film they lie. The crystal's edges are those of the bulk, placed by the mean potential at the middle layers' cations, so they leave out surface states and confinement.", "the_film's_own_edges": {"r²SCAN+rVV10": {"top": {"ionisation_energy": 8.97, "electron_affinity": 6.42}, "bottom": {"ionisation_energy": 8.97, "electron_affinity": 6.42}, "gap": 2.55}, "one-shot HSE06": {"top": {"ionisation_energy": 9.84, "electron_affinity": 6.21}, "bottom": {"ionisation_energy": 9.84, "electron_affinity": 6.21}, "gap": 3.63}}, "the_crystal's_edges": {"r²SCAN+rVV10": {"top": {"ionisation_energy": 8.93, "electron_affinity": 6.83}, "bottom": {"ionisation_energy": 8.93, "electron_affinity": 6.83}, "gap": 2.1}, "one-shot HSE06": {"top": {"ionisation_energy": 9.78, "electron_affinity": 6.61}, "bottom": {"ionisation_energy": 9.78, "electron_affinity": 6.61}, "gap": 3.17}}, "change_in_the_crystal's_ionisation_energy_from_the_bare_film_as_the_faces'_mean": {"r²SCAN+rVV10": 1.01, "one-shot HSE06": 1.04, "methods_agree_on_the_sign": "yes"}, "a_triplet's_energy_over_this_state_in_r²SCAN+rVV10": "about 3.8. "}, "r²SCAN+rVV10_structure": {"about": "Coordinations are Hoppe's effective ones, with their weighted bond lengths. An anion's charge is Bader's, with its hydrogens'. A face's anions are those down to 1.2 Å under its outer layer of cations.", "space_group_within_0.05_A": "P2_1/c", "its_cut_leaves_two_like_faces": true, "the_crystal": {"coordination": 6.0, "bond_A": 2.063, "bader_charge_e": 2.6, "anions": ["8 O on 3 cations at 2.07 Å, -1.30 e"]}, "layers_of_cations_from_the_top": {"coordination": [5.9, 6.0, 6.0, 5.9], "bond_A": [2.052, 2.063, 2.063, 2.052], "bader_charge_e": [2.61, 2.6, 2.6, 2.61]}, "spacings_between_them_A": [3.64, 3.642, 3.64], "their_changes_from_the_crystal's_percent": [-0.1, -0.1, -0.1], "each_face's_anions_and_any_foreign_ones_inside": {"top": ["2 F on 1 cation at 1.94 Å, -0.73 e", "4 O on 3 cations at 2.06 Å, -1.30 e", "2 OH on 2 cations at 2.09 Å, -0.61 e"], "bottom": ["2 F on 1 cation at 1.94 Å, -0.73 e", "4 O on 3 cations at 2.06 Å, -1.30 e", "2 OH on 2 cations at 2.09 Å, -0.61 e"]}, "cell_A": [[5.23, 0.0, 0.0], [0.0, 7.427, 0.0], [0.0, 0.0, 29.5]], "fractional_positions": {"F": "0.1002 0.5711 0.7631; 0.4017 0.0712 0.7631; 0.5986 0.1896 0.2369; 0.9002 0.6896 0.2369", "H": "0.9546 0.3630 0.7490; 0.5466 0.8631 0.7490; 0.4538 0.3978 0.2510; 0.0458 0.8978 0.2510", "O": "0.5760 0.7637 0.7276; 0.9252 0.2637 0.7276; 0.0767 0.8948 0.7008; 0.4244 0.3948 0.7008; 0.9184 0.5812 0.6701; 0.5826 0.0812 0.6701; 0.4232 0.7076 0.6435; 0.0777 0.2075 0.6435; 0.5784 0.3623 0.6034; 0.9223 0.8623 0.6034; 0.0786 0.4896 0.5771; 0.4220 0.9896 0.5771; 0.5788 0.6760 0.5464; 0.9218 0.1760 0.5464; 0.0788 0.8029 0.5201; 0.4217 0.3029 0.5201; 0.5786 0.9579 0.4800; 0.9216 0.4579 0.4799; 0.0785 0.0848 0.4536; 0.4215 0.5848 0.4536; 0.5784 0.2712 0.4229; 0.9217 0.7712 0.4229; 0.0780 0.3985 0.3966; 0.4219 0.8985 0.3966; 0.5771 0.5532 0.3565; 0.9226 0.0533 0.3565; 0.4177 0.1796 0.3299; 0.0820 0.6796 0.3299; 0.5760 0.8661 0.2992; 0.9236 0.3661 0.2992; 0.4243 0.4972 0.2724; 0.0752 0.9972 0.2724", "Sn": "0.2484 0.6400 0.7053; 0.2528 0.1400 0.7053; 0.7517 0.8368 0.6650; 0.7494 0.3368 0.6650; 0.2506 0.7340 0.5822; 0.2501 0.2340 0.5821; 0.7500 0.4315 0.5413; 0.7505 0.9315 0.5413; 0.2498 0.3294 0.4587; 0.2503 0.8294 0.4587; 0.7503 0.0268 0.4179; 0.7497 0.5268 0.4179; 0.2510 0.9241 0.3350; 0.2487 0.4241 0.3350; 0.7520 0.6208 0.2947; 0.7476 0.1208 0.2947"}}, "run_times": ["a crystal's r²SCAN+rVV10 relaxation in VASP, with steps from PET-MAD, 2 runs (6 to 12 atoms): 398 to 861 s each on 16 vCPUs (AMD EPYC).", "a search of the faces with the learned potential PET-MAD, 7 runs (48 to 56 atoms): 135 to 257 s each on 16 vCPUs (AMD EPYC, Intel Xeon).", "a film's r²SCAN+rVV10 relaxation in VASP, with steps from PET-MAD, 5 runs (48 to 56 atoms): 754 to 2,392 s each on 16 vCPUs (AMD EPYC).", "relaxations with the learned potential PET-MAD, 4 runs (48 to 56 atoms): 19 to 32 s each on 8 vCPUs (AMD EPYC, Intel Xeon).", "a film's single points in VASP, in r²SCAN+rVV10, r²SCAN, PBEsol and the LDA, with Bader's charges by critic2, 2 runs (48 to 56 atoms): 1,788 to 2,231 s each on 16 vCPUs (AMD EPYC, Intel Xeon).", "a film's r²SCAN+rVV10 single point in VASP, as a triplet (56 atoms): 2,837 s on 16 vCPUs (AMD EPYC).", "a film's one-shot HSE06 single point in VASP, after one in r²SCAN+rVV10, 2 runs (48 to 56 atoms): 2,035 to 3,023 s each on 16 vCPUs (AMD EPYC, Intel Xeon).", "a crystal's single points in VASP, in r²SCAN+rVV10, r²SCAN, PBEsol and the LDA, with Bader's charges by critic2 (12 atoms): 694 s on 8 vCPUs (AMD EPYC).", "a crystal's one-shot HSE06 single point in VASP, after one in r²SCAN+rVV10, 3 runs (6 to 12 atoms): 343 to 793 s each on 16 vCPUs (AMD EPYC).", "a crystal's single points in VASP, in r²SCAN+rVV10, r²SCAN, PBEsol and the LDA, with Bader's charges by critic2, 2 runs (6 to 12 atoms): 265 to 864 s each on 16 vCPUs (Intel Xeon).", "a molecule's r²SCAN+rVV10 relaxation in VASP, and its single points in the other functionals (2 atoms): 496 s on 16 vCPUs (AMD EPYC)."]}